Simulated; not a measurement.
{"molecule": "Ru(CO)4(NH3)", "what": "How amminetetracarbonylruthenium ionises, takes up an electron and breaks into ions, in the gas", "formula": "C4H3NO4Ru", "ligands": {"CO": "carbonyl", "NH3": "ammine"}, "about": "Each species is calculated as one molecule in vacuum, in its lowest form found. Molecules are chosen to fill series, and some have never been made.", "series": ["The ions of M(CO)4(NH3), in the gas", "The ions of Ru(CO)4L (L neutral), in the gas", "The ions of Ru(CO)ₙ(NH3), in the gas", "Ions by the loss of CO from M(CO)4(NH3), in the gas", "Ions by the loss of CO from Ru(CO)4L (L neutral), in the gas", "Ions by the loss of CO from Ru(CO)ₙ(NH3), in the gas", "Ions by the loss of NH3 from M(CO)4(NH3), in the gas", "Ions by the loss of L from Ru(CO)4L (L neutral), in the gas", "Ions by the loss of NH3 from Ru(CO)ₙ(NH3), in the gas"], "method": {"program": "PySCF 2.15.1, with density fitting. Our own code converges most of its orbitals, by direct minimisation, moves the atoms, and does some of its sums in a faster order.", "structures": "Relaxed in ωB97X-D3(BJ) and def2-TZVP (def2-SVP on C and H past 12 atoms), with core potentials beyond Kr, and with diffuse s and p functions for an anion. Differences of its forces gave the harmonic vibrations. Hirshfeld's charges and spins rest on spherical, spin-restricted Hartree–Fock atoms in their ground configurations, with fractional fillings.", "search": "A neutral's shapes, conformers and spins were searched with the learned potential OrbMol-v2, and then with DFT. Each ion was relaxed in its likely spins, first in def2-SVP, from the neutral's structure, from forms that the potential proposed and, with up to 8 atoms, from stretched and bent ones. It's the lowest form that any start reached, even if its bonds changed. Other isomers weren't searched for, and may lie lower.", "energies": "Differences of single points on those structures, with all electrons and scalar relativity (X2C), in x2c-TZVPPall with diffuse s, p and d functions (on H, x2c-TZVPall with a diffuse s). Each electronic state is the lowest found in ωB97X-D3(BJ), and the other methods start from it. Open shells are unrestricted, and so is a singlet where that was found to lower it. The main method is ωB97M-V, whose VV10 term is added after convergence, and B2GP-PLYP is a double hybrid. Each species has the spin that is lowest in ωB97M-V, unless all three other functionals put another lower. PBE0, and r²SCAN more so, tend to spread a hole or an extra electron too widely, which makes such ions too stable. An anion counts only if it holds its electron, in ωB97M-V and at its own structure, since the energy of one that doesn't depends on the basis.", "shared_terms": "Every method's value includes the same spin–orbit shift, from two-component X2C with Boettger's screening, in a split-valence basis, with 30% exact and 70% non-collinear Slater exchange, whose spin part is scaled where a transition metal's spin would otherwise change. In tests that scaling itself lowered a state by up to 0.14 eV (2% of an ionisation energy), and which states had it isn't recorded. The shift can also miss much of a degenerate level's lowering, which matters most in small radicals of heavy metals. Adiabatic values and thresholds are for 0 K, with the same unscaled zero-point energies. Vertical ones have none. An affinity is positive where the anion lies below the neutral.", "neutrals_whose_search_was_refined_in_PBE0-D3(BJ)_in_dft": ["Ru(CO)4(NH3)", "Ru(CO)3(NH3)", "CO", "Ru(CO)4", "NH3"]}, "checks_against_measurements": ["On 24 measured vertical ionisation energies of transition metals' compounds (d⁰ and d¹⁰ halides and oxides, metallocenes and two carbonyls), ωB97M-V is off by a mean of 0.22 eV (2.3%), which passes the limit of 5% that was set beforehand, as do its trends. It had no case like this one, so this counts as unchecked.", "On 23 measured adiabatic ionisation energies of transition metals' compounds (small oxides, carbonyls, Cp compounds and three monofluorides), ωB97M-V is off by a mean of 0.22 eV (2.9%), which passes the limit of 5% that was set beforehand, as do its trends. It had no case like this one, so this counts as unchecked.", "On 36 measured adiabatic electron affinities of transition metals' compounds (mostly oxides and carbonyls, with only two halides), ωB97M-V is off by a mean of 0.20 eV (9.8%), which passes the limit of 12% that was set beforehand, as do its trends. It had no case like this one, so this counts as unchecked.", "On 14 measured vertical detachment energies (two thirds of them of metal halides' closed-shell anions), ωB97M-V is off by a mean of 0.13 eV (2.7%), but that is too few to judge. It gave no value for 1 more. Its mean signed error is -2.0%, and its largest is 0.22 eV. Its differences between related molecules are 17% off, and 5 of the 5 that are clearly not zero have the right sign. The other methods' mean errors are PBE0-D3(BJ) 11.1% on 14, r²SCAN-D4 15.0% on 14, B2GP-PLYP-D3(BJ) 5.4% on 14, CCSD(T) 1.2% on 14.", "On 16 measured thresholds of dissociative ionisation (of halomethanes, three hydrides and three carbonyls), ωB97M-V is off by a mean of 0.25 eV (2.1%), which passes the limit of 3% that was set beforehand, as do its trends. It had no case like this one, so this counts as unchecked.", "Vertical affinities and the other thresholds have no check of their own."], "check_of_the_search": "120 of these molecules, of up to 25 atoms, were drawn at random and calculated again from other starts, with twice the search. Of 63 main-group ones, 59 kept their ionisation energies and adiabatic affinity within 0.05 eV (about 0.5% of an ionisation energy), and in 1 a value changed by over 0.2 eV or only one search found the ion. Of 57 with a transition metal, 54 kept their ionisation energies and adiabatic affinity within 0.05 eV (about 0.5% of an ionisation energy), and in none a value changed by over 0.2 eV or only one search found the ion.", "check_in_a_second_code": "Psi4 1.11 repeated ωB97M-V's single points for 56 small molecules drawn at random, from its own first guess and with no search for the electronic state. Of 99 adiabatic ionisation energies and affinities, 88 agree within 0.02 eV (about 0.2% of an ionisation energy, or 1% of an affinity), and 9 differ by over 0.1 eV. In 8 of those Psi4's total energies are the higher, as they would be if it stopped in a higher state. The median difference is 0.3 meV. ", "doubts": ["Some of these results are doubtful; see the notes after them."], "ionisation": {"vertical_ionisation_energy": {"eV": {"ωB97M-V": 7.68, "PBE0-D3(BJ)": 7.81, "r²SCAN-D4": 7.88, "B2GP-PLYP-D3(BJ)": 8.04}, "agreement": "They agree on its sign, and span 0.36 eV (5% of ωB97M-V's).", "of_which_eV": {"spin–orbit": -0.04}}, "adiabatic_ionisation_energy": {"eV": {"ωB97M-V": 6.65, "PBE0-D3(BJ)": 6.84, "r²SCAN-D4": 7.0, "B2GP-PLYP-D3(BJ)": 7.09}, "agreement": "They agree on its sign, and span 0.44 eV (7% of ωB97M-V's).", "of_which_eV": {"zero-point": 0.02, "spin–orbit": 0.0}}, "the_ion's_relaxation_from_the_neutral's_structure_in_ωB97M-V_eV": -1.09, "the_orbital_that_is_emptied_in_ωB97M-V": {"percent_on": {"Ru 4d": 51, "C 2p": 20, "O 2p": 15, "C 2s": 10, "beyond the free atoms' filled and partly filled shells": 4}, "rms_radius_Å": 1.8, "without_that_electron_it_is_a": "doublet"}}, "attachment": {"vertical_electron_affinity": {"eV": {"ωB97M-V": 0.25, "PBE0-D3(BJ)": 0.56, "r²SCAN-D4": 0.68, "B2GP-PLYP-D3(BJ)": 0.42}, "agreement": "They agree on its sign, and span 0.43 eV (172% of ωB97M-V's).", "of_which_eV": {"spin–orbit": 0.0}}, "adiabatic_electron_affinity": {"the_ion_is": "loosely held pieces", "eV": {"ωB97M-V": 1.01, "PBE0-D3(BJ)": 1.22, "r²SCAN-D4": 1.37, "B2GP-PLYP-D3(BJ)": 1.25}, "agreement": "They agree on its sign, and span 0.36 eV (36% of ωB97M-V's).", "of_which_eV": {"zero-point": 0.14, "spin–orbit": 0.0}}, "anion's_vertical_detachment_energy": {"the_ion_is": "loosely held pieces", "eV": {"ωB97M-V": 2.5, "PBE0-D3(BJ)": 2.65, "r²SCAN-D4": 2.74, "B2GP-PLYP-D3(BJ)": 2.71}, "agreement": "They agree on its sign, and span 0.24 eV (10% of ωB97M-V's).", "of_which_eV": {"spin–orbit": 0.0}}, "the_ion's_relaxation_from_the_neutral's_structure_in_ωB97M-V_eV": -0.62, "the_extra_electron's_orbital_in_the_relaxed_anion_in_ωB97M-V": {"percent_on": {"C 2p": 42, "Ru 4d": 19, "O 2p": 19, "C 2s": 8, "beyond the free atoms' filled and partly filled shells": 8}, "rms_radius_Å": 2.1, "without_that_electron_it_is_a": "singlet"}, "notes": ["Ru(CO)4(NH3)⁻ has 1 stretched or broken Ru–N bond (4.04 Å). Without the long bond, its pieces are C4O4Ru (Hirshfeld charge -0.97) and NH3 (Hirshfeld charge -0.03).", "A spectrum is unlikely to show the adiabatic value, since that form is so unlike the neutral, and a barrier may lie between them."]}, "breaking": {"a_threshold_is": "The least energy that an electron has to bring, for two parts at rest in their lowest forms. An ion can appear later than that, since no barrier or rate of breaking is calculated, and attachment happens only at the molecule's resonances, which aren't calculated either. A negative threshold means that the step gives out energy. To break a bond into neutrals or an ion pair, an electron usually has to excite the molecule first, which can take several eV more than the energy given. Only the breaks that are listed were calculated, and another, such as one within a ligand or the loss of H2 or HX, may need less.", "breaks": [{"parts": [{"species": "Ru(CO)3(NH3)", "name": "amminetricarbonylruthenium", "spins": {"Ru(CO)3(NH3)": "singlet", "Ru(CO)3(NH3)⁺": "doublet", "Ru(CO)3(NH3)⁻": "doublet"}, "in_ωB97M-V_eV": {"adiabatic ionisation energy": 6.46, "adiabatic electron affinity": 0.52}}, {"species": "CO", "name": "carbon monoxide", "spins": {"CO": "singlet", "CO⁺": "doublet"}, "in_ωB97M-V_eV": {"adiabatic ionisation energy": 14.21}, "notes": ["No form of CO⁻ was found that holds its electron and lies less than 1 eV above CO, in ωB97X-D3(BJ) and without zero-point energy."]}], "thresholds": [{"bond dissociation energy at 0 K": "Ru(CO)4(NH3) → Ru(CO)3(NH3) + CO", "eV": {"ωB97M-V": 1.11, "PBE0-D3(BJ)": 1.27, "r²SCAN-D4": 1.36, "B2GP-PLYP-D3(BJ)": 1.18}, "agreement": "They agree on its sign, and span 0.25 eV (23% of ωB97M-V's).", "of_which_eV": {"zero-point": -0.08, "spin–orbit": 0.0}}, {"dissociative ionisation": "e⁻ + Ru(CO)4(NH3) → Ru(CO)3(NH3)⁺ + CO + 2 e⁻", "eV": {"ωB97M-V": 7.58, "PBE0-D3(BJ)": 8.02, "r²SCAN-D4": 8.33, "B2GP-PLYP-D3(BJ)": 8.32}, "agreement": "They agree on its sign, and span 0.75 eV (10% of ωB97M-V's).", "of_which_eV": {"zero-point": -0.06, "spin–orbit": 0.0}, "dissociation_energy_of_Ru(CO)4(NH3)⁺_into_these_in_ωB97M-V_eV": 0.93}, {"dissociative ionisation": "e⁻ + Ru(CO)4(NH3) → Ru(CO)3(NH3) + CO⁺ + 2 e⁻", "eV": {"ωB97M-V": 15.33, "PBE0-D3(BJ)": 15.25, "r²SCAN-D4": 15.19, "B2GP-PLYP-D3(BJ)": 15.2}, "agreement": "They agree on its sign, and span 0.14 eV (1% of ωB97M-V's).", "of_which_eV": {"zero-point": -0.08, "spin–orbit": 0.0}, "dissociation_energy_of_Ru(CO)4(NH3)⁺_into_these_in_ωB97M-V_eV": 8.68}, {"dissociative attachment": "e⁻ + Ru(CO)4(NH3) → Ru(CO)3(NH3)⁻ + CO", "eV": {"ωB97M-V": 0.59, "PBE0-D3(BJ)": 0.61, "r²SCAN-D4": 0.54, "B2GP-PLYP-D3(BJ)": 0.41}, "agreement": "They agree on its sign, and span 0.20 eV (34% of ωB97M-V's).", "of_which_eV": {"zero-point": -0.16, "spin–orbit": 0.0}, "dissociation_energy_of_Ru(CO)4(NH3)⁻_into_these_in_ωB97M-V_eV": 1.6}, {"ion pair": "e⁻ + Ru(CO)4(NH3) → Ru(CO)3(NH3)⁻ + CO⁺ + e⁻", "eV": {"ωB97M-V": 14.81, "PBE0-D3(BJ)": 14.58, "r²SCAN-D4": 14.37, "B2GP-PLYP-D3(BJ)": 14.43}, "agreement": "They agree on its sign, and span 0.44 eV (3% of ωB97M-V's).", "of_which_eV": {"zero-point": -0.15, "spin–orbit": 0.0}}]}, {"parts": [{"species": "Ru(CO)4", "name": "tetracarbonylruthenium", "spins": {"Ru(CO)4": "singlet", "Ru(CO)4⁺": "doublet", "Ru(CO)4⁻": "doublet"}, "in_ωB97M-V_eV": {"adiabatic ionisation energy": 7.14, "adiabatic electron affinity": 1.7}}, {"species": "NH3", "name": "ammonia", "spins": {"NH3": "singlet", "NH3⁺": "doublet"}, "in_ωB97M-V_eV": {"adiabatic ionisation energy": 10.12}, "notes": ["No form of NH3⁻ was found that holds its electron and lies less than 1 eV above NH3, in ωB97X-D3(BJ) and without zero-point energy."]}], "thresholds": [{"bond dissociation energy at 0 K": "Ru(CO)4(NH3) → Ru(CO)4 + NH3", "eV": {"ωB97M-V": 0.89, "PBE0-D3(BJ)": 0.91, "r²SCAN-D4": 0.97, "B2GP-PLYP-D3(BJ)": 0.92}, "agreement": "They agree on its sign, and span 0.08 eV (9% of ωB97M-V's).", "of_which_eV": {"zero-point": -0.13, "spin–orbit": 0.0}}, {"dissociative ionisation": "e⁻ + Ru(CO)4(NH3) → Ru(CO)4⁺ + NH3 + 2 e⁻", "eV": {"ωB97M-V": 8.03, "PBE0-D3(BJ)": 8.38, "r²SCAN-D4": 8.68, "B2GP-PLYP-D3(BJ)": 8.71}, "agreement": "They agree on its sign, and span 0.68 eV (8% of ωB97M-V's).", "of_which_eV": {"zero-point": -0.12, "spin–orbit": 0.0}, "dissociation_energy_of_Ru(CO)4(NH3)⁺_into_these_in_ωB97M-V_eV": 1.38}, {"dissociative ionisation": "e⁻ + Ru(CO)4(NH3) → Ru(CO)4 + NH3⁺ + 2 e⁻", "eV": {"ωB97M-V": 11.0, "PBE0-D3(BJ)": 10.93, "r²SCAN-D4": 10.9, "B2GP-PLYP-D3(BJ)": 10.97}, "agreement": "They agree on its sign, and span 0.10 eV (1% of ωB97M-V's).", "of_which_eV": {"zero-point": -0.18, "spin–orbit": 0.0}, "dissociation_energy_of_Ru(CO)4(NH3)⁺_into_these_in_ωB97M-V_eV": 4.36}, {"dissociative attachment": "e⁻ + Ru(CO)4(NH3) → Ru(CO)4⁻ + NH3", "eV": {"ωB97M-V": -0.81, "PBE0-D3(BJ)": -1.02, "r²SCAN-D4": -1.16, "B2GP-PLYP-D3(BJ)": -1.04}, "agreement": "They agree on its sign, and span 0.35 eV (43% of ωB97M-V's).", "of_which_eV": {"zero-point": -0.17, "spin–orbit": 0.0}, "dissociation_energy_of_Ru(CO)4(NH3)⁻_into_these_in_ωB97M-V_eV": 0.19}, {"ion pair": "e⁻ + Ru(CO)4(NH3) → Ru(CO)4⁻ + NH3⁺ + e⁻", "eV": {"ωB97M-V": 9.31, "PBE0-D3(BJ)": 9.0, "r²SCAN-D4": 8.78, "B2GP-PLYP-D3(BJ)": 9.01}, "agreement": "They agree on its sign, and span 0.53 eV (6% of ωB97M-V's).", "of_which_eV": {"zero-point": -0.22, "spin–orbit": 0.0}}]}], "notes": ["In ωB97M-V the lowest dissociative ionisation here is e⁻ + Ru(CO)4(NH3) → Ru(CO)3(NH3)⁺ + CO + 2 e⁻, at 7.58 eV. It's the lowest in the other methods too.", "In ωB97M-V the lowest dissociative attachment here is e⁻ + Ru(CO)4(NH3) → Ru(CO)4⁻ + NH3, at -0.81 eV. It's the lowest in the other methods too."]}, "structures": [{"species": "Ru(CO)4(NH3)", "spin": "singlet", "in_ωB97X-D3(BJ)": {"parts": [{"part": "Ru", "count": 1, "Hirshfeld_charge_e": 0.16}, {"part": "CO", "count": 3, "distances_Å": {"Ru–C": 1.944}, "Hirshfeld_charge_e": -0.12}, {"part": "CO", "count": 1, "distances_Å": {"Ru–C": 1.876}, "Hirshfeld_charge_e": -0.05}, {"part": "NH3", "count": 1, "distances_Å": {"Ru–N": 2.213}, "Hirshfeld_charge_e": 0.26}], "angles_degrees": {"C–Ru–C": [91, 120], "C–Ru–N": [89, 180]}, "zero_point_energy_eV": 1.967, "atoms_Å": "Ru 0.000 0.000 0.000; C 0.331 -0.642 -1.805; O 0.539 -1.018 -2.869; C 1.820 0.393 0.232; O 2.930 0.632 0.373; C -0.476 1.861 0.300; O -0.742 2.962 0.480; C 0.039 -1.237 1.499; O 0.078 -1.962 2.387; N -2.146 -0.464 -0.274; H -2.538 0.059 -1.050; H -2.286 -1.450 -0.466; H -2.681 -0.233 0.555"}}, {"species": "Ru(CO)4(NH3)⁺", "spin": "doublet", "⟨S²⟩_in_ωB97M-V": 0.75, "spins_relaxed": ["doublet", "quartet"], "starts_relaxed": {"by the learned potential": 24, "by DFT": 3}, "in_ωB97X-D3(BJ)": {"parts": [{"part": "Ru", "count": 1, "Hirshfeld_charge_e": 0.31, "Hirshfeld_spin": 0.68}, {"part": "CO", "count": 1, "distances_Å": {"Ru–C": 1.982}, "Hirshfeld_charge_e": 0.08, "Hirshfeld_spin": 0.07}, {"part": "CO", "count": 1, "distances_Å": {"Ru–C": 1.928}, "Hirshfeld_charge_e": 0.08, "Hirshfeld_spin": 0.06}, {"part": "CO", "count": 2, "distances_Å": {"Ru–C": 1.989}, "Hirshfeld_charge_e": 0.1, "Hirshfeld_spin": 0.09}, {"part": "NH3", "count": 1, "distances_Å": {"Ru–N": 2.192}, "Hirshfeld_charge_e": 0.32, "Hirshfeld_spin": 0.03}], "angles_degrees": {"C–Ru–C": [89, 90, 94, 96, 168], "C–Ru–N": [89, 96, 169]}, "zero_point_energy_eV": 1.986, "atoms_Å": "Ru 0.000 0.000 0.000; C 1.588 0.832 -0.845; O 2.467 1.360 -1.321; C -0.920 1.675 0.259; O -1.449 2.663 0.407; C 0.677 0.107 1.867; O 1.084 0.180 2.917; C -1.008 -0.273 -1.692; O -1.558 -0.418 -2.667; N 0.718 -2.068 -0.121; H 0.897 -2.376 -1.074; H 0.036 -2.717 0.267; H 1.584 -2.223 0.390"}}, {"species": "Ru(CO)4(NH3)⁻", "spin": "doublet", "⟨S²⟩_in_ωB97M-V": 0.76, "starts_relaxed": {"by the learned potential": 18, "by DFT": 2}, "in_ωB97X-D3(BJ)": {"parts": [{"part": "Ru", "count": 1, "Hirshfeld_charge_e": 0.06, "Hirshfeld_spin": 0.33}, {"part": "CO", "count": 2, "distances_Å": {"Ru–C": 1.888}, "Hirshfeld_charge_e": -0.26, "Hirshfeld_spin": 0.1}, {"part": "CO", "count": 2, "distances_Å": {"Ru–C": 1.915}, "Hirshfeld_charge_e": -0.26, "Hirshfeld_spin": 0.24}, {"part": "NH3", "count": 1, "distances_Å": {"Ru–N": 4.037}, "Hirshfeld_charge_e": -0.03, "Hirshfeld_spin": 0.01}], "angles_degrees": {"C–Ru–C": [97, 98, 120, 148], "C–Ru–N": [61, 62, 78, 149]}, "zero_point_energy_eV": 1.831, "atoms_Å": "Ru 0.000 0.000 0.000; C -0.199 1.484 -1.150; O -0.456 2.380 -1.843; C 0.486 -1.305 -1.314; O 0.744 -2.098 -2.125; C 0.460 0.968 1.595; O 0.722 1.560 2.558; C -1.515 -0.894 0.670; O -2.529 -1.362 0.994; N -2.830 -1.287 -2.575; H -2.108 -1.921 -2.906; H -2.319 -0.495 -2.188; H -3.244 -1.740 -1.766"}}], "notes_on_the_results": {"doubts": ["ωB97M-V lies 0.44 eV outside the other functionals' range for e⁻ + Ru(CO)4(NH3) → Ru(CO)3(NH3)⁺ + CO + 2 e⁻ (and over 0.3 eV for 1 more threshold), so the main value is unsure. In smaller compounds of transition metals where it did so, CCSD(T) usually lay towards the others."]}, "run_times": ["ωB97X-D3(BJ) relaxations of a neutral species, with its vibrations, and its single points in four functionals and with spin–orbit coupling, and its ions at that structure, its Hartree–Fock orbitals and its dipole in small fields, in PySCF, 3 runs (9 to 13 atoms): 1,235 to 1,465 s each on 8 vCPUs (AMD EPYC).", "search over the ions' shapes, conformers and spins, with the learned potential OrbMol-v2, 4 runs (4 to 13 atoms): 15 to 80 s each on 4 vCPUs (AMD EPYC, Intel Xeon).", "ωB97X-D3(BJ) relaxations of a cation, with its vibrations, and its single points in four functionals and with spin–orbit coupling, in PySCF, 3 runs (9 to 13 atoms): 1,544 to 2,264 s each on 8 vCPUs (AMD EPYC).", "ωB97X-D3(BJ) relaxations of an anion, with its vibrations, and its single points in four functionals and with spin–orbit coupling, in PySCF, 3 runs (9 to 13 atoms): 1,016 to 1,701 s each on 8 vCPUs (AMD EPYC, Intel Xeon).", "ωB97X-D3(BJ) relaxations of a neutral species, with its vibrations, and its single points in four functionals and with spin–orbit coupling, and its ions at that structure, its Hartree–Fock orbitals and its dipole in small fields, in PySCF, 2 runs (2 to 4 atoms): 21 to 23 s each on 4 vCPUs (AMD EPYC).", "ωB97X-D3(BJ) relaxations of a cation, with its vibrations, and its single points in four functionals and with spin–orbit coupling, in PySCF, 2 runs (2 to 4 atoms): 26 to 30 s each on 4 vCPUs (AMD EPYC).", "ωB97X-D3(BJ) relaxations of an anion, in PySCF, 2 runs (2 to 4 atoms): 14 to 21 s each on 4 vCPUs (AMD EPYC)."]}